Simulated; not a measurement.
{"what": "The passage of one Hf atom through monolayer h-BN with a 21.8° tilt boundary of pentagons and heptagons, with B–B bonds.", "series": ["Metals through monolayer h-BN with a 21.8° tilt boundary of pentagons and heptagons, with B–B bonds (the metal changes)", "Hf through openings in monolayer h-BN (the opening changes)"], "method": "Plane-wave PAW DFT in our DFT code, with a smooth cutoff about 510 eV, Gaussian smearing of 0.01 eV, a dipole correction and a search for lower electronic states at each minimum and top. Structures, and every value that names no other method, are from r²SCAN+rVV10 on Γ alone, at its own lattice constant. The values of HSE06+rVV10, rev-vdW-DF2, RPBE are single points at those structures, and not their own minima or saddles. HSE06's rVV10 has our DFT code's own fitted damping. RPBE has no dispersion. The periodic cell is neutral, with one guest, and the sheet free-standing, with no substrate, metal film or field. Energies are static, with no zero-point or thermal terms, and with collinear spin and no spin–orbit coupling.", "search": "The learned potential PET-MAD-S 1.6 proposed the structures: it dropped the atom on up to ten spots of each face (or of one, where they're alike) and put it at 16 random places in the sheet, all within 2.3 Å of the defect's middle, and relaxed 14 ways through, of which 2 had their minima relaxed in DFT. The minima and tops given here were then relaxed in r²SCAN+rVV10, with every atom free and the cell fixed, the tops by a climbing elastic band. The atom was also dropped into the widest channel in r²SCAN+rVV10 itself. The path is the lowest over all those hops, which may be joined through copies by symmetry. Hops that looked far lower than the highest weren't climbed. No path was tried on which the atom stays behind in place of one of the sheet's, so a lower route may exist.", "lab_check": "The barriers are unchecked, as we found no measured one for a metal's passage through a known opening. Against related measurements, mostly on supported sheets or bulk crystals, r²SCAN+rVV10 missed two of our marks. Taking a top under the free atom's energy plus 0.3 eV as passable, it gave 4 of 5 reported outcomes (3 of them inferred with DFT's help), but not the only one that was blocked, Au at bilayer silica. For K on graphene it gave a binding 46% (0.46 eV) stronger, and a height just over 7% lower, than those on graphite, against marks of 25% and 7%. It met our marks on 6 bond lengths in graphene's holes (1.2% off on average; 4 are EXAFS fits of N-doped carbon powders) and on adatoms' sites and magnetism (5 of 6 right, but not Co's site).", "known_errors": "The search can miss a lower path or minimum. A second one, with other random starts and twice the effort, moved 5 of 58 random cases' barriers by over 0.1 eV: one down by 0.4 eV (53%), and four up by 8 to 14%. Another learned potential led DFT to a barrier over 0.1 eV lower in 2 of 27 (by 4 to 5%), and to such a deeper minimum in 1 of 28 (by 7% of its binding). Cells about twice as large moved 10 barriers by 0.05 eV on average (1.5% of their mean, but 45% of the smallest), and their binding energies by up to 7%, though the cases that depend most on the k-mesh weren't among them. In 4 cases VASP, on the same structures, differed by up to 0.02 eV in the barrier (at most 8%) and up to 0.13 eV in the binding energy (29% of that one).", "definitions": "A minimum counts if the guest has pulled none of the sheet's atoms from its place and lies within 3.1 Å of the defect's axis, or else only where no other was found. A landing is the lowest such one that an atom dropped from that side relaxed into, which can lie within the sheet, or at which the proposed paths stopped at over 0.5 Å from the middle on that side, if the way from there has the same top. A barrier is the path's top over that landing, so it leaves out the energy to get away again afterwards. The binding energy is the free atom's and the empty sheet's, less that of the deepest minimum that counts, which needn't lie on the path. A height is over the sheet's middle plane, as that lies about the atom. The solid metal is hcp Hf.", "doubts": ["Some of these results are doubtful; see the notes after them."], "empty_sheet": {"cell": "B48N48", "unstrained_lattice_constant_A": 2.499, "faces_are_alike": false, "widest_straight_channel_radius_to_the_nuclei_A": 1.59, "buckling_A": 2.13, "cell_moment_muB": {"r²SCAN+rVV10": 0.0, "HSE06+rVV10": 0.0, "rev-vdW-DF2": 0.0, "RPBE": 0.0}, "highest_filled_and_lowest_empty_level_from_the_upper_vacuum_eV": {"r²SCAN+rVV10": [-5.38, -2.05], "HSE06+rVV10": [-5.95, -1.81]}, "about": "The cell holds two opposed boundaries, 9.7 Å apart, and its sides were relaxed before the guest came. The second has the other element's like bonds, and the levels can be its."}, "free_atom_moment_muB": {"r²SCAN+rVV10": 2.0, "HSE06+rVV10": 2.0, "rev-vdW-DF2": 2.0, "RPBE": 2.0}, "outcome": "On the way from below the atom meets a trap, out of which it has to climb about 2.6 eV in r²SCAN+rVV10, more than the barrier from that side.", "energies": {"barrier_from_above_eV": {"r²SCAN+rVV10": 2.63, "HSE06+rVV10": 2.73, "rev-vdW-DF2": 2.82, "RPBE": 2.91}, "barrier_from_below_eV": {"r²SCAN+rVV10": 2.36, "HSE06+rVV10": 2.6, "rev-vdW-DF2": 2.42, "RPBE": 2.29}, "binding_energy_eV": {"r²SCAN+rVV10": 1.85, "HSE06+rVV10": 1.77, "rev-vdW-DF2": 1.76, "RPBE": 0.97}, "top_over_the_free_atom_eV": {"r²SCAN+rVV10": 0.84, "HSE06+rVV10": 1.2, "rev-vdW-DF2": 1.05, "RPBE": 1.57}, "top_over_the_deepest_minimum_eV": {"r²SCAN+rVV10": 2.69, "HSE06+rVV10": 2.97, "rev-vdW-DF2": 2.81, "RPBE": 2.54}, "deepest_minimum_over_the_solid_metal_eV": {"r²SCAN+rVV10": 4.84}, "top_over_the_solid_metal_eV": {"r²SCAN+rVV10": 7.53}, "deepest_minimum_over_an_adatom_on_the_perfect_sheet_eV": {"r²SCAN+rVV10": -0.99, "HSE06+rVV10": -1.0, "rev-vdW-DF2": -0.99, "RPBE": -0.85}, "top_over_an_adatom_on_the_perfect_sheet_eV": {"r²SCAN+rVV10": 1.71, "HSE06+rVV10": 1.98, "rev-vdW-DF2": 1.82, "RPBE": 1.69}}, "agreement": {"barrier_from_above": "The 4 functionals span 0.28 eV (11% of r²SCAN+rVV10's value), and agree on the sign.", "binding_energy": "The 4 functionals span 0.88 eV (48% of r²SCAN+rVV10's value), and agree on the sign.", "top_over_the_free_atom": "The 4 functionals span 0.73 eV (87% of r²SCAN+rVV10's value), and agree on the sign."}, "rates": {"about": "log₁₀ of the passages a second of an atom at the upper landing, by Arrhenius's law with an assumed, and not calculated, attempt frequency of 10¹³ per second. It leaves out getting away on the far side, and the atom's leaving by easier ways.", "at_100_C": {"r²SCAN+rVV10": -22.5, "HSE06+rVV10": -23.9, "rev-vdW-DF2": -25.1, "RPBE": -26.3, "spread_in_decades": 3.8}, "at_400_C": {"r²SCAN+rVV10": -6.7, "HSE06+rVV10": -7.4, "rev-vdW-DF2": -8.1, "RPBE": -8.8, "spread_in_decades": 2.1}}, "landing_from_above": {"height_A": 1.7, "nearest_neighbours_A": {"N": [2.0, 2.47], "B": [2.18, 2.4, 2.75]}, "guest_hirshfeld_moment_muB": 0.4, "guest_bader_charge_e": 1.26, "sheet_bonds_opened": ["B–N from 1.52 to 2.57 Å"], "largest_move_of_a_sheet_atom_A": 1.29, "cell_moment_muB": {"r²SCAN+rVV10": 0.0, "HSE06+rVV10": 0.0, "rev-vdW-DF2": 0.0, "RPBE": 0.0}, "highest_filled_and_lowest_empty_level_from_the_upper_vacuum_eV": {"r²SCAN+rVV10": [-3.77, -2.84], "HSE06+rVV10": [-4.0, -2.65]}}, "landing_from_below": {"height_A": -1.84, "nearest_neighbours_A": {"N": [2.49, 2.49, 2.58], "B": [2.55, 2.55, 2.58, 2.58]}, "guest_hirshfeld_moment_muB": 0.9, "guest_bader_charge_e": 0.69, "largest_move_of_a_sheet_atom_A": 0.06, "cell_moment_muB": {"r²SCAN+rVV10": 2.0, "HSE06+rVV10": 2.0, "rev-vdW-DF2": 2.0, "RPBE": 2.0}, "highest_filled_and_lowest_empty_level_from_the_upper_vacuum_eV": {"r²SCAN+rVV10": [-3.67, -2.88], "HSE06+rVV10": [-3.93, -2.66]}}, "deepest_minimum": {"height_A": -1.75, "nearest_neighbours_A": {"B": [2.31, 2.31, 2.57], "N": [2.4, 2.4, 2.64, 2.64]}, "guest_hirshfeld_moment_muB": 1.67, "guest_bader_charge_e": 0.91, "largest_move_of_a_sheet_atom_A": 0.3, "cell_moment_muB": {"r²SCAN+rVV10": 2.0, "HSE06+rVV10": 2.0, "rev-vdW-DF2": 2.0, "RPBE": 2.0}, "highest_filled_and_lowest_empty_level_from_the_upper_vacuum_eV": {"r²SCAN+rVV10": [-3.66, -2.53], "HSE06+rVV10": [-3.97, -2.38]}}, "top_of_the_path": {"height_A": -0.02, "nearest_neighbours_A": {"N": [2.02, 2.1, 2.33, 2.53], "B": [2.13, 2.24, 2.3, 2.52]}, "guest_hirshfeld_moment_muB": 0.13, "guest_bader_charge_e": 1.86, "sheet_bonds_opened": ["B–N from 1.52 to 3.82 Å"], "largest_move_of_a_sheet_atom_A": 2.3, "cell_moment_muB": {"r²SCAN+rVV10": 0.0, "HSE06+rVV10": 0.0, "rev-vdW-DF2": 0.0, "RPBE": 0.0}, "highest_filled_and_lowest_empty_level_from_the_upper_vacuum_eV": {"r²SCAN+rVV10": [-3.92, -2.98], "HSE06+rVV10": [-4.24, -2.82]}, "energy_of_bending_the_sheet_alone_eV": 9.51}, "path": {"about": "From above to below, in r²SCAN+rVV10. Energies count from the landing from above, and the images' include the smearing's entropy.", "steps": [{"minimum_eV": 0.0, "height_A": 1.7, "nearest_neighbours_A": {"N": [2.0, 2.47], "B": [2.18, 2.4, 2.75]}}, {"hop": "not climbed, as it looked far lower than the highest"}, {"minimum_eV": 0.28, "height_A": 2.04, "nearest_neighbours_A": {"B": [2.31, 2.47], "N": [2.4, 2.49]}}, {"hop": "climbed", "top_eV": 2.63, "images_height_A": [2.04, 1.7, 1.84, 1.56, -0.02, -1.19, -1.6, -1.5, -1.72], "images_eV": [0.28, 0.01, 0.61, 1.3, 2.63, 1.38, 0.64, 0.72, 0.38], "images_cell_moment_muB": [2.0, 0.0, 0.0, 0.0, 0.0, 0.0, 0.0, 2.0, 2.0], "its_dips_relaxed": [{"minimum_eV": 0.0, "height_A": 1.7, "nearest_neighbours_A": {"N": [2.0, 2.46], "B": [2.18, 2.4, 2.74]}}, {"minimum_eV": 0.0, "height_A": -1.71, "nearest_neighbours_A": {"N": [2.0, 2.47], "B": [2.18, 2.41, 2.75]}}]}, {"minimum_eV": 0.26, "height_A": -1.84, "nearest_neighbours_A": {"N": [2.49, 2.49, 2.58], "B": [2.55, 2.55, 2.58, 2.58]}}], "crosses_this_far_from_the_axis_A": 0.8, "higher_paths_tops_eV": [3.23]}, "structures": {"about": "Cartesian positions in Å, from r²SCAN+rVV10, of the guest and of 24 of the sheet's atoms about its way.", "cell": [[13.252, 0.0, 0.0], [0.0, 19.331, 0.0], [0.0, 0.0, 14.0]], "empty": ["N 2.84 1.18 1.08", "B 0.93 -3.14 0.40", "B 1.44 0.83 1.02", "B 1.44 -0.83 1.02", "N 0.45 -1.79 0.70", "B 3.67 0.00 1.03", "N 2.84 -1.18 1.08", "B -0.96 -1.41 0.66", "N -3.78 -1.18 1.08", "B -3.30 -2.42 0.64", "N -1.87 -2.55 0.48", "B -2.95 0.00 1.03", "N -1.51 0.00 0.80", "N -3.78 1.18 1.08", "B -3.30 2.42 0.64", "B -1.41 -3.88 0.17", "N -1.87 2.55 0.48", "B -1.41 3.88 0.17", "N 0.45 1.79 0.70", "B -0.96 1.41 0.66", "B 0.93 3.14 0.40", "N 0.00 4.20 0.11", "N 2.35 3.44 0.35", "B 3.33 2.42 0.64"], "landing_from_above": ["Hf -0.30 -0.26 2.86", "N 2.81 1.14 0.88", "B 0.98 -3.29 0.78", "B 1.40 0.81 0.99", "B 1.45 -0.87 1.33", "N 0.49 -2.02 1.33", "B 3.67 -0.01 0.96", "N 2.88 -1.18 1.23", "B -0.89 -2.06 1.77", "N -3.72 -1.15 1.30", "B -3.28 -2.50 1.08", "N -1.88 -2.88 1.19", "B -2.96 0.12 1.31", "N -1.54 0.41 1.44", "N -3.82 1.23 1.03", "B -3.34 2.50 0.62", "B -1.40 -4.08 0.57", "N -1.92 2.72 0.56", "B -1.43 4.00 0.14", "N 0.42 1.88 0.80", "B -1.01 1.67 0.92", "B 0.92 3.20 0.38", "N -0.02 4.26 0.08", "N 2.34 3.46 0.24", "B 3.30 2.40 0.47"], "landing_from_below": ["Hf 0.28 0.00 -1.04", "N 2.86 1.18 1.13", "B 0.94 -3.15 0.38", "B 1.46 0.82 1.07", "B 1.46 -0.82 1.07", "N 0.45 -1.78 0.69", "B 3.69 0.00 1.06", "N 2.86 -1.17 1.13", "B -0.98 -1.44 0.68", "N -3.78 -1.18 1.08", "B -3.31 -2.43 0.67", "N -1.88 -2.58 0.53", "B -2.96 0.00 1.02", "N -1.50 0.00 0.83", "N -3.78 1.18 1.08", "B -3.31 2.43 0.67", "B -1.41 -3.90 0.20", "N -1.88 2.58 0.53", "B -1.41 3.90 0.19", "N 0.45 1.78 0.69", "B -0.98 1.44 0.68", "B 0.94 3.14 0.38", "N 0.00 4.19 0.10", "N 2.35 3.43 0.33", "B 3.33 2.40 0.64"], "deepest_minimum": ["Hf 1.85 0.00 -0.80", "N 2.83 1.15 1.07", "B 0.93 -3.09 0.33", "B 1.40 0.80 1.32", "B 1.40 -0.80 1.31", "N 0.46 -1.73 0.63", "B 3.70 0.00 0.98", "N 2.83 -1.15 1.06", "B -0.97 -1.38 0.62", "N -3.78 -1.18 1.10", "B -3.30 -2.41 0.62", "N -1.87 -2.53 0.42", "B -2.96 0.00 1.05", "N -1.53 0.00 0.79", "N -3.78 1.18 1.11", "B -3.30 2.41 0.63", "B -1.41 -3.86 0.11", "N -1.87 2.53 0.43", "B -1.41 3.86 0.12", "N 0.46 1.72 0.64", "B -0.97 1.38 0.62", "B 0.93 3.09 0.34", "N 0.00 4.15 0.04", "N 2.35 3.42 0.33", "B 3.32 2.40 0.60"], "top_of_the_path": ["Hf -0.57 0.52 0.10", "N 2.93 0.98 -0.67", "B 0.85 -3.09 0.83", "B 1.52 0.73 -0.69", "B 1.36 -0.67 0.49", "N 0.32 -1.70 0.91", "B 3.67 0.00 0.08", "N 2.77 -0.97 0.64", "B -1.09 -1.55 1.43", "N -3.93 -1.13 1.53", "B -3.41 -2.45 1.42", "N -1.97 -2.69 1.43", "B -3.03 -0.03 1.35", "N -1.65 -0.23 1.63", "N -3.69 1.14 0.71", "B -3.20 2.30 0.01", "B -1.48 -3.98 1.04", "N -1.76 2.46 -0.39", "B -1.33 3.85 -0.59", "N 0.57 1.80 -1.12", "B -1.04 1.70 -1.62", "B 1.05 3.14 -0.93", "N 0.07 4.19 -0.79", "N 2.47 3.39 -0.82", "B 3.42 2.30 -0.67"]}, "notes_on_the_results": {"doubts": ["One end of the highest band was in another electronic state than its minimum, and 0.11 eV from it."]}, "run_times": ["relaxation with r²SCAN+rVV10 in our DFT code (2 atoms): 4 s on 8 vCPUs (AMD EPYC).", "starting structures, relaxed by the learned potential PET-MAD-S 1.6 (96 atoms): 117 s on 4 vCPUs (AMD EPYC).", "relaxation with r²SCAN+rVV10 in our DFT code (96 atoms): 33 s on 16 vCPUs (AMD EPYC).", "r²SCAN+rVV10 relaxations in our DFT code, with searches for lower electronic states, 16 runs (96 to 97 atoms): 25 to 1,517 s each on 16 vCPUs (AMD EPYC, AMD EPYC 9755, Intel Xeon).", "a search for resting places and paths, by the learned potential PET-MAD-S 1.6 (97 atoms): 1,319 s on 8 vCPUs (Intel Xeon).", "r²SCAN+rVV10 climbing elastic band in our DFT code, with a search for lower electronic states at its top, 2 runs (97 atoms): 2,328 to 4,260 s each on 16 vCPUs (AMD EPYC, Intel Xeon).", "single points in our DFT code, with searches for lower electronic states, by r²SCAN+rVV10, rev-vdW-DF2, RPBE, 6 runs (1 to 97 atoms): 52 to 704 s each on 16 vCPUs (AMD EPYC, Intel Xeon).", "HSE06+rVV10 single point in our DFT code, started from r²SCAN+rVV10's, with searches for lower electronic states, 4 runs (97 atoms): 388 to 1,856 s each on 16 vCPUs (Intel Xeon).", "single points in our DFT code, with searches for lower electronic states, by r²SCAN+rVV10 (96 atoms): 213 s on 16 vCPUs (Intel Xeon).", "HSE06+rVV10 single point in our DFT code, started from r²SCAN+rVV10's, with searches for lower electronic states, 2 runs (1 to 96 atoms): 15 to 18 s each on one H200.", "r²SCAN+rVV10 relaxation of the solid metal in our DFT code (2 atoms): 15 s on 8 vCPUs (AMD EPYC)."]}